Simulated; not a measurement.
{"formula": "Sc2O2S", "space_group": "Fddd", "property": "spin–orbit splittings at the band edges", "method": {"name": "r²SCAN with spin–orbit coupling", "program": "our DFT code", "known_error": "In our tests on 11 semiconductors with no atom heavier than tellurium, r²SCAN's split-off energies were typically 5% under the measured ones (in Carrier and Wei, arXiv:cond-mat/0403409), while its gaps are usually too narrow, and its spin splittings have had only one test against measurement (Sakano et al., arXiv:1205.3005)."}, "notes": ["The bands, and so the gap, were made self-consistent with spin–orbit coupling, with no atom moved.", "The crystal has an inversion, which with time reversal keeps every level twofold, so no band's spins are split.", "The remaining notes are on the crystal's structure and ground state.", "The gap in r²SCAN is typically 20 to 30% too narrow, by our tests."], "structure": {"origin_choice": 2, "cell": {"a": 6.883, "b": 8.759, "c": 9.205}, "sites": [["Sc", "16f", 0.125, 0.4288, 0.125], ["O", "16g", 0.125, 0.125, 0.489], ["S", "8a", 0.125, 0.125, 0.125]], "relaxed_in": "r²SCAN", "starting_structure": "a calculated one from the Alexandria database"}, "values": {"r²SCAN_gap_without_the_coupling_eV": 2.84, "r²SCAN_gap_with_the_coupling_eV": 2.82, "valence_top_at": "Γ", "conduction_bottom_at": "Γ", "valence_spin_splitting_meV": 0, "valence_spin_splitting_coefficient_α_eV_Å": 0, "conduction_spin_splitting_meV": 0, "conduction_spin_splitting_coefficient_α_eV_Å": 0}, "ground_state": {"method": "r²SCAN", "program": "our DFT code", "energy_above_hull_meV_per_atom": 79, "magnetic_order": "none"}, "repeats": [{"of": "a study of the band edges with spin–orbit coupling", "report": ["VASP calculated the crystal again in r²SCAN with spin–orbit coupling, self-consistently and with no atom moved. VASP's levels were taken at the k-points of our DFT code's edges. The bands without the coupling are our DFT code's.", "Band gap with the coupling: 2.83 eV, direct, at Γ.", "Without the coupling, neither edge is a threefold level that lies clear of the other bands, so no split-off energy is given.", "The crystal has an inversion, which with time reversal keeps every level twofold, so no band's spins are split."]}], "notes_on_the_results": {"notes": ["Without the coupling, neither edge is a threefold level that lies clear of the other bands, so no split-off energy is given.", "The remaining notes are on the crystal's structure and ground state.", "The crystal lies 79 meV per atom above another structure of this formula, a measured one (COD 1537470) in space group P6_3/mmc."]}, "run_times": {"this_property": ["Our DFT code, r²SCAN+SOC single point with band energies (10 atoms, 4×4×4 k-mesh, with a search for the band edges over many further k-points): 6 s on 16 vCPUs (Intel Xeon)."]}}